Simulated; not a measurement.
{"formula": "BiHgI", "space_group": "C2/m", "property": "band gap", "method": {"name": "HSE06, without phonons or spin–orbit coupling, but for the values that name the coupling", "program": "dft", "known_error": "In our tests on 56 compounds of Tl, Pb or Bi, HSE06 without spin–orbit coupling missed the measured gap by 0.5 eV on average, and was usually too wide."}, "notes": ["The change that spin–orbit coupling makes to the gap is from HSE06 made self-consistent with it.", "The gap with the coupling is the one to compare with measurement.", "In our tests on 16 gaps under 4 eV, HSE06 with the coupling was 0.2 eV narrower than measured on average, and it can be 1 eV narrower in an ionic crystal.", "Coordinates of k are in the reciprocal axes of the conventional cell."], "caution": "Some of these results are doubtful; see the notes after them.", "values": {"band_gap_eV": 0.82, "gap_type": "indirect", "valence_top_at": "zone-boundary point k = (0, 0, 0.5)", "conduction_bottom_at": "zone-boundary point k = (1, 0, 0)", "least_direct_gap_eV": 0.92, "least_direct_gap_at": "zone-boundary point k = (1, 0, 0)", "band_gap_with_spin_orbit_eV": 0.1, "gap_type_with_spin_orbit": "direct, or nearly so", "least_direct_gap_with_spin_orbit_eV": 0.1}, "structure": {"cell": {"a": 14.064, "b": 4.317, "c": 8.028, "beta": 118.18}, "sites": [["Bi", "4i", 0.1659, 0, 0.46], ["Hg", "4i", 0.133, 0, 0.0895], ["I", "4i", 0.4001, 0, 0.1897]], "relaxed_in": "r²SCAN+rVV10", "starting_structure": "a calculated one from the Alexandria database"}, "ground_state": {"method": "r²SCAN+rVV10", "program": "dft", "energy_above_hull_meV_per_atom": 22, "band_gap_eV": 0.56, "band_gap_with_spin_orbit_eV": 0.0, "magnetic_order": "none"}, "notes_on_the_results": {"notes": ["In so narrow a gap the coupling may have inverted the bands, which this calculation doesn't check.", "The remaining notes are on the crystal's structure and ground state.", "Spin–orbit coupling takes the ground state's density of states at the Fermi level from 0.00 to 0.02 per eV per atom."]}, "run_times": {"this_property": ["HSE06 single point with band energies, 2 runs (6 atoms): 17 s (45 k-points, bands at 8 k-points) and 28 s (80 k-points, bands at 4 k-points) on 16 vCPUs (Intel Xeon).", "HSE06+SOC single point with band energies, 3 runs (6 atoms, 45 k-points): from 82 s (bands at 2 k-points) to 3.0 min (bands at 5 k-points) on 16 vCPUs (Intel Xeon), summing to 7.2 min.", "Together these used 2.1 vCPU-hours."]}}